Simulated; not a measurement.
{"formula": "InAlP2", "space_group": "I-42d", "property": "elastic stiffness", "method": {"name": "r²SCAN, from the stresses under strains of about 1% with the atoms relaxed, at 0 K", "program": "dft", "known_error": "In our tests of r²SCAN on semiconductors and insulators without moments, the bulk modulus was typically 6% from the measured one (167 crystals), and the shear modulus 4%, mostly too high (57)."}, "notes": ["The constants are the independent ones, in Voigt's notation, with x along a and y in the plane of a and b.", "The first three moduli are a polycrystal's, as Hill's means of Reuss's and Voigt's bounds, and they give the sound speeds and the Debye temperature. The hydrostatic bulk modulus is a single crystal's, in the limit of zero pressure. The minimum conductivity is Cahill's estimate of what vibrations alone would carry in the same solid fully disordered, at high temperature, and isn't the crystal's.", "An elastically stable crystal can still have unstable vibrations.", "The remaining notes are on the crystal's structure and ground state.", "The gap in r²SCAN is typically 20 to 30% too narrow, by our tests."], "structure": {"cell": {"a": 5.691, "c": 11.327}, "sites": [["In", "4a", 0, 0, 0], ["Al", "4b", 0, 0, 0.5], ["P", "8d", 0.2773, 0.25, 0.125]], "relaxed_in": "r²SCAN", "starting_structure": "a calculated one from the Alexandria database"}, "values": {"bulk_modulus_GPa": 79.2, "shear_modulus_GPa": 42.4, "young_modulus_GPa": 108, "poisson_ratio": 0.27, "elastically_stable": true, "elastic_constants_GPa": {"C11": 117, "C12": 60.1, "C13": 60.6, "C33": 117, "C44": 55.8, "C66": 55.5}, "density_g_per_cm3": 3.69, "hydrostatic_bulk_modulus_GPa": 79.2, "bulk_modulus_bounds_GPa": [79.2, 79.2], "shear_modulus_bounds_GPa": [40.1, 44.7], "universal_anisotropy_index": 0.57, "bulk_over_shear_modulus": 1.87, "young_moduli_along_x_y_z_GPa": [76.0, 76.0, 75.3], "linear_compressibilities_along_x_y_z_per_TPa": [4.21, 4.21, 4.19], "longitudinal_sound_speed_km_per_s": 6.07, "transverse_sound_speed_km_per_s": 3.39, "mean_sound_speed_km_per_s": 3.77, "debye_temperature_K": 396, "minimum_lattice_thermal_conductivity_W_per_m_K": 0.89}, "ground_state": {"method": "r²SCAN", "program": "dft", "energy_above_hull_meV_per_atom": 0, "magnetic_order": "none"}, "run_times": {"this_property": ["r²SCAN relaxation in a fixed cell for the elastic constants, 2 runs (8 atoms, 5×5×5 k-mesh, 4 steps): 11 to 12 s each on 16 vCPUs (AMD EPYC).", "r²SCAN relaxation in a fixed cell for the elastic constants, 2 runs (8 atoms, 5×5×5 k-mesh, 4 steps): 43 to 46 s each on 4 vCPUs (AMD EPYC).", "Together these used 12 vCPU-minutes."]}}